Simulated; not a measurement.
{"formula": "Ge2TeSe", "space_group": "R3m", "property": "point defect", "of": {"defect": "Se vacancy"}, "method": {"name": "HSE06 supercell at one k-point, with the atoms held where r²SCAN+rVV10 left them after a search in PBEsol, and corrected for its size", "program": "VASP 6.6.1, with our DFT code for the band gap and the permittivities, and pydefect 0.10.1 for the correction", "known_error": "Seven anion vacancies' levels were 0.5 eV from measured ones on average."}, "notes": ["Charges from +2 to −4 were calculated, in a supercell of 48 atoms whose images lie 11.4 Å apart. There, at one mean-value k-point, away from Γ, VASP relaxed 24 defect structures with PBEsol, and then, with r²SCAN+rVV10, the best at each charge that the defect held. A relaxation stops, often at its first step in the second functional, once it is predicted to gain under 4 meV more in the first or 8 meV in the second, and that gain is counted. One that runs out of steps may have up to 50 meV left. The size correction (after Kumagai and Oba) uses a static permittivity of 16 to 26 by axis.", "The remaining notes are on the crystal's structure and ground state.", "With spin–orbit coupling a gap in r²SCAN+rVV10 is usually too narrow, so it needn't be nearer the real one than the gap without."], "caution": "Some of these results are doubtful; see the notes after them.", "structure": {"cell": {"a": 3.941, "c": 23.933}, "sites": [["Ge", "3a", 0, 0, 0], ["Ge", "3a", 0, 0, 0.17], ["Te", "3a", 0, 0, 0.5681], ["Se", "3a", 0, 0, 0.3864]], "relaxed_in": "r²SCAN+rVV10", "starting_structure": "a calculated one from the Alexandria database"}, "values": {"host_band_gap_eV": 0.45}, "ground_state": {"method": "r²SCAN+rVV10", "program": "our DFT code", "energy_above_hull_meV_per_atom": 85, "magnetic_order": "none"}, "notes_on_the_results": {"notes": ["VASP then ran HSE06 on seven of the defect's structures and on the perfect cell, with the atoms held. Those are the states that were stable in r²SCAN or might become so, and the hybrid hasn't tested any other charge. The valence-band top is the perfect cell's highest level, moved by r²SCAN's step from its k-point to the true top, and the gap of 0.5 eV is HSE06's by our DFT code. These values leave out spin–orbit coupling, which narrows the ground state's gap by 0.14 eV.", "The study in r²SCAN has these doubts. A charge more negative than −2 would be unusual for this defect, and isn't counted. Whether a charge more negative than −2 is stable isn't known, since that turns on an energy that this method can't give. The hybrid ran only on its structures, so a level beside a charge of −3 isn't settled here either.", "A carrier is widely spread in the hybrid. In so small a cell its exchange with itself and the size correction then make its level too deep, so that isn't settled. In our tests such acceptors came out 0.15 to 0.35 eV deeper than measured.", "A charge of −3 isn't counted, since its last carriers may belong to the host, and stay near the defect only in so small a cell. But it may be a real state of the defect.", "As the Fermi level rises through the gap, the defect's charge seems to go from +2 to −1, then −2, then −3. (+2/−1) isn't settled, and came out 0.12 eV above the valence-band top and 0.33 eV below the conduction-band bottom. It takes more than one electron at once, but there the charge +1 lies 0.07 eV higher and 0 lies 0.05 eV higher, so near that a negative U isn't shown. (−1/−2) isn't settled, and came out 0.13 eV above the valence-band top and 0.32 eV below the conduction-band bottom. (−2/−3) isn't settled, and came out 0.33 eV above the valence-band top and 0.12 eV below the conduction-band bottom.", "Counting from the valence-band top, the study from r²SCAN+rVV10's energies, in the same gap, has (0/−1) shallow, about 0.011 eV from the valence-band top by a hydrogen-like model; (−1/−2) shallow, about 0.044 eV from the valence-band top by a hydrogen-like model; (−2/−3) at 0.08 eV; (−3/−4) at 0.38 eV. Not all of that study's levels are settled.", "At a charge of +2, its 3 nearest Ge (at first 2.61 Å away) move about 0.15 Å outwards. At a charge of −1, with one unpaired electron, one Ge atom nearby moves 3.1 Å, into the empty site, and then has 3 Ge at 2.59 to 2.88 Å. At a charge of −2, one Ge atom nearby moves 3.2 Å, into the empty site, and then has 5 Ge at 2.62 to 3.11 Å. At a charge of −3, with one unpaired electron and 45% of the atoms' spin on two Ge and one Te, one Ge atom nearby moves 3.2 Å, into the empty site, and then has 5 Ge at 2.58 to 3.03 Å.", "At a charge of −1 a carrier has a wide orbital, which in so small a cell gains up to 0.10 eV too much by exchange with itself, so it may be bound that much less.", "At a charge of −4 at least one starting structure didn't settle, or rearranged the whole cell, and is left out. That near the valence-band top, and at so high a charge, (+2/−1) may not lie in the gap at all, given the error of the correction for the cell's size. That near the conduction-band bottom, and at so high a charge, (−2/−3) may not lie in the gap at all, given the error of the correction for the cell's size. At a charge of −3 the defect has more electrons than its kind usually holds. The extra electrons may be trapped on the host's atoms beside it, and no run shows whether they would be lower if trapped far away.", "At a charge of −1, −2 and −3 it has in effect become Ge on Se's site beside a vacancy of Ge. No barrier to that change was calculated, so a plain vacancy may persist, with other levels. Only the nearest neighbours are listed, so longer bonds may be left out.", "In r²SCAN another spin lay about as low at a charge of −2. The hybrid wasn't run with that spin, so such a charge may be more stable than it seems here.", "The remaining notes are on the crystal's structure and ground state.", "Another structure of this formula, one from the Materials Project in space group R-3m, whose strongest bonds, judged by their lengths, form a three-dimensional network, lies 11 meV per atom below the crystal.", "In r²SCAN+rVV10, a gap as narrow as this crystal's is often half the real one, or less."]}, "run_times": {"this_property": ["Our DFT code, r²SCAN single point, 2 runs (4 atoms): 5 s (100 k-points) and 7 s (432 k-points) on 4 vCPUs (AMD EPYC).", "Our DFT code, r²SCAN single point with band energies, 6 runs (4 atoms, 256 k-points): from 6 s (bands at 23 k-points) to 10 s (bands at 152 k-points) on 4 vCPUs (AMD EPYC), summing to 45 s.", "Our DFT code, HSE06 single point with band energies (4 atoms, 196 k-points, bands at 6 k-points): 80 s on 16 vCPUs (AMD EPYC).", "Our DFT code, r²SCAN DFPT Γ-point phonons, permittivity and Born charges with their ground state (4 atoms, 256 k-points, 864-point k-mesh for the density and further k-points of its own for the field's response): 37 s on 16 vCPUs (AMD EPYC).", "pydefect, finite-size charge corrections, 32 runs: 2 to 5 s each on 4 vCPUs (AMD EPYC), summing to 89 s.", "Its runs, timed or not, include those on the perfect crystal, and the semilocal search for the defect's structures."]}}